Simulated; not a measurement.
{"formula": "SiPN3", "space_group": "Cc", "property": "electric field gradients and quadrupole couplings", "method": {"name": "r²SCAN", "program": "dft", "known_error": "In our tests on 74 crystals, 83 quadrupole couplings of various elements lay typically 10% from the measured ones, and within 25% four times in five, though small ones can be far off."}, "notes": ["The gradients are for atoms at rest. Vzz is the tensor's principal value of largest size. A coupling is the size of eQVzz/h, for the isotope's tabulated quadrupole moment Q (Stone, IAEA, INDC(NDS)-0833, 2021). A site's number counts its element's sites in the structure's order.", "The remaining notes are on the crystal's structure and ground state.", "The gap in r²SCAN is typically 20 to 30% too narrow, by our tests."], "caution": "The crystal's structure or ground state is in some doubt; see the notes after the results.", "structure": {"cell": {"a": 5.249, "b": 9.133, "c": 9.361, "beta": 90.18}, "sites": [["Si", "4a", 0, 0.1593, 0], ["Si", "4a", 0.1761, 0.3388, 0.2485], ["P", "4a", 0.0059, 0.1713, 0.4949], ["P", "4a", 0.1845, 0.331, 0.7462], ["N", "4a", 0.0749, 0.011, 0.4651], ["N", "4a", 0.1056, 0.4897, 0.7161], ["N", "4a", 0.2097, 0.2894, 0.4254], ["N", "4a", 0.222, 0.279, 0.919], ["N", "4a", 0.4612, 0.2844, 0.6749], ["N", "4a", 0.4698, 0.2848, 0.1693]], "relaxed_in": "r²SCAN", "starting_structure": "a calculated one from the Alexandria database"}, "values": {"sites": {"Si1": {"Vzz_1e21_V_per_m2": -4.3, "asymmetry": 0.31}, "Si2": {"Vzz_1e21_V_per_m2": -4.39, "asymmetry": 0.46}, "P1": {"Vzz_1e21_V_per_m2": -6.1, "asymmetry": 0.26}, "P2": {"Vzz_1e21_V_per_m2": -5.81, "asymmetry": 0.21}, "N1": {"Vzz_1e21_V_per_m2": 4.69, "asymmetry": 0.08, "Vzz_axis": "towards a neighbouring P", "isotope": "14N", "quadrupole_coupling_size_MHz": 2.32, "highest_NQR_line_MHz": 1.78}, "N2": {"Vzz_1e21_V_per_m2": 4.71, "asymmetry": 0.1, "Vzz_axis": "towards a neighbouring P", "isotope": "14N", "quadrupole_coupling_size_MHz": 2.33, "highest_NQR_line_MHz": 1.8}, "N3": {"Vzz_1e21_V_per_m2": -6.02, "asymmetry": 0.74, "Vzz_axis": "at 86° to its shortest bond (to P)", "isotope": "14N", "quadrupole_coupling_size_MHz": 2.98, "highest_NQR_line_MHz": 2.79}, "N4": {"Vzz_1e21_V_per_m2": -7.96, "asymmetry": 0.42, "Vzz_axis": "at 88° to its shortest bond (to P)", "isotope": "14N", "quadrupole_coupling_size_MHz": 3.94, "highest_NQR_line_MHz": 3.36}, "N5": {"Vzz_1e21_V_per_m2": -5.93, "asymmetry": 0.57, "Vzz_axis": "at 88° to its shortest bond (to P)", "isotope": "14N", "quadrupole_coupling_size_MHz": 2.93, "highest_NQR_line_MHz": 2.61}, "N6": {"Vzz_1e21_V_per_m2": -8.03, "asymmetry": 0.47, "Vzz_axis": "at 90° to its shortest bond (to P)", "isotope": "14N", "quadrupole_coupling_size_MHz": 3.97, "highest_NQR_line_MHz": 3.45}}}, "ground_state": {"method": "r²SCAN", "program": "dft", "energy_above_hull_meV_per_atom": 17, "magnetic_order": "none"}, "notes_on_the_results": {"notes": ["By Löwdin's projections, N3's p orbital along the axis of Vzz holds 1.73 electrons, and the two across it 1.44 each on average; N4's p orbital along the axis of Vzz holds 1.75 electrons, and the two across it 1.39 each on average; N6's p orbital along the axis of Vzz holds 1.75 electrons, and the two across it 1.39 each on average. These counts move charge from anions to cations, so they compare only between sites with like neighbours, and to about 0.03 electron. In our tests such counts followed large changes of a gradient, but not always those of about 10%.", "The remaining notes are on the crystal's structure and ground state.", "Another structure of this formula, one from the Materials Project in space group P2_1, lies 8 meV per atom below the crystal."]}, "run_times": {"this_property": ["r²SCAN single point with electric field gradients (20 atoms, 160 k-points): 8 s on 16 vCPUs (AMD EPYC).", "r²SCAN single point (20 atoms, 160 k-points): 12 s on 16 vCPUs (AMD EPYC).", "Together these used 5.3 vCPU-minutes."]}}